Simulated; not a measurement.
{"formula": "TiNb", "space_group": "P2_1/m", "property": "Bader charges", "method": {"name": "r²SCAN, with Bader's analysis of the density", "program": "our DFT code", "known_error": "In our tests on over 100 crystals, our DFT code's and VASP's mean charges of an element differed by 0.01 e in the median, and by about 0.3 e at most, in perchlorates, where our DFT code's match a calculation with all the electrons."}, "notes": ["Sites are numbered by element in the order of the structure's list, and are given only where an element's atoms differ by 0.05 e or more.", "A Bader charge is not an oxidation state: in a salt it's usually smaller, and in an alloy it also counts how the atoms share the space.", "Our own script averages the atoms' charges, and gives any maximum of the density on a bond between two like atoms of a non-metal or metalloid to those atoms.", "Electrons between the atoms, as in an electride, count as an atom's unless the density has a maximum there."], "caution": "The crystal's structure or ground state is in some doubt; see the notes after the results.", "structure": {"cell": {"a": 5.717, "b": 4.608, "c": 8.419, "beta": 107.58}, "sites": [["Ti", "2e", 0.0207, 0.25, 0.0857], ["Ti", "2e", 0.1313, 0.25, 0.757], ["Ti", "2e", 0.5228, 0.25, 0.0898], ["Nb", "2e", 0.2865, 0.25, 0.4171], ["Nb", "2e", 0.627, 0.25, 0.7556], ["Nb", "2e", 0.7903, 0.25, 0.4219]], "relaxed_in": "r²SCAN", "starting_structure": "a calculated one from the Open Quantum Materials Database"}, "values": {"mean_charges_e": {"Ti": 0.52, "Nb": -0.52}, "charges_of_unlike_sites_e": {"Ti1": 0.31, "Ti2": 0.81, "Ti3": 0.43, "Nb1": -0.31, "Nb2": -0.79, "Nb3": -0.44}, "mean_basin_volumes_Å3": {"Ti": 14.4, "Nb": 20.9}}, "ground_state": {"method": "r²SCAN", "program": "our DFT code", "energy_above_hull_meV_per_atom": 39, "magnetic_order": "ferrimagnetic", "kind_of_order_is_decided_in_this_method": false}, "notes_on_the_results": {"notes": ["The remaining notes are on the crystal's structure and ground state.", "DFT often gives a metal weak moments that the real one lacks, so this one's may not be real."]}, "run_times": {"this_property": ["Our DFT code, r²SCAN single point with Bader charges (12 atoms, 420 k-points, spin-polarised): 84 s on 16 vCPUs (AMD EPYC)."]}}